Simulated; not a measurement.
{"formula": "C9H10ClNO3", "space_group": "Cc", "property": "band gap", "method": {"name": "HSE06, without phonons or spin–orbit coupling, but for the values that name the coupling", "program": "dft", "known_error": "In our tests on crystals of molecules or rare-gas atoms, HSE06's gap was 2 to 4.6 eV narrower than our G₀W₀'s and 3.8 narrower than one measured band gap, though 0.3 above one edge of absorption."}, "notes": ["HSE06's band edges were sought on its k-mesh, at points where the ground state's bands lie at or near their edges, and where its own levels pointed to a narrower gap. So a place that symmetry doesn't fix is usually taken from those bands, and is only rough.", "Coordinates of k are in the reciprocal axes of the conventional cell."], "structure": {"cell": {"a": 5.436, "b": 29.472, "c": 5.846, "beta": 108.9}, "sites": [["C", "4a", 0, 0.0523, 0], ["C", "4a", 0.0461, 0.1485, 0.1723], ["C", "4a", 0.0446, 0.1712, 0.9628], ["C", "4a", 0.1334, 0.0638, 0.27], ["C", "4a", 0.1876, 0.305, 0.6909], ["C", "4a", 0.188, 0.2821, 0.4827], ["C", "4a", 0.2451, 0.1123, 0.2752], ["C", "4a", 0.3658, 0.3394, 0.7858], ["C", "4a", 0.3664, 0.2942, 0.3689], ["H", "4a", 0.0297, 0.0594, 0.561], ["H", "4a", 0.049, 0.2961, 0.7815], ["H", "4a", 0.0495, 0.2551, 0.4082], ["H", "4a", 0.1447, 0.4588, 0.25], ["H", "4a", 0.1486, 0.4502, 0.547], ["H", "4a", 0.1834, 0.1619, 0.8732], ["H", "4a", 0.2763, 0.0039, 0.367], ["H", "4a", 0.3868, 0.1113, 0.1792], ["H", "4a", 0.3667, 0.3565, 0.9499], ["H", "4a", 0.3652, 0.277, 0.2045], ["O", "4a", 0.1381, 0.0496, 0.8663], ["O", "4a", 0.3463, 0.0347, 0.368], ["O", "4a", 0.4473, 0.4402, 0.8838], ["N", "4a", 0.2463, 0.4537, 0.4274], ["Cl", "4a", 0.4301, 0.1262, 0.584]], "relaxed_in": "r²SCAN+rVV10", "starting_structure": "a measured one from the Crystallography Open Database"}, "values": {"band_gap_eV": 5.0, "gap_type": "indirect", "valence_top_at": "zone-boundary point k = (0.5, 0.5, −0.5)", "conduction_bottom_at": "Γ", "least_direct_gap_eV": 5.09, "least_direct_gap_at": "near k = (0.43, 0.05, −0.43)", "band_gap_with_spin_orbit_eV": 5.0}, "ground_state": {"method": "r²SCAN+rVV10", "program": "dft", "energy_above_hull_meV_per_atom": 227, "band_gap_eV": 4.16, "magnetic_order": "none"}, "notes_on_the_results": {"notes": ["Spin–orbit coupling doesn't change the gap in r²SCAN on this structure, and so is taken not to change HSE06's.", "The remaining notes are on the crystal's structure and ground state.", "Its volume ends 6% smaller than in the measured structure from which it began. The calculation leaves out thermal and zero-point expansion."]}, "run_times": {"this_property": ["HSE06 single point with band energies (48 atoms, 15 k-points, bands at 6 k-points): 37 s on 16 vCPUs (AMD EPYC).", "r²SCAN single point, 2 runs (48 atoms): 10 s (30 k-points) and 21 s (120 k-points) on 16 vCPUs (AMD EPYC).", "r²SCAN single point with band energies, 4 runs (48 atoms, 30 k-points): from 14 s (bands at 7 k-points) to 24 s (bands at 63 k-points) on 16 vCPUs (AMD EPYC), summing to 71 s.", "r²SCAN+SOC single point with band energies (48 atoms, 30 k-points, with a search for the band edges over many further k-points): 94 s on 16 vCPUs (AMD EPYC).", "Together these used 62 vCPU-minutes.", "Of these, the runs added for a study of the band edges with spin–orbit coupling (methods run: r²SCAN, r²SCAN+SOC) used 52 vCPU-minutes.", "A calculation may also rest on runs that weren't added for it."]}}